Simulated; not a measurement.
{"formula": "ScRu3C", "space_group": "Pm-3m", "property": "surface energy and work function", "of": {"face": "(1 1 1)", "terminations": ["C, with ScRu3 at 1.17 Å beneath it as cut", "ScRu3, with C at 1.17 Å beneath it as cut"]}, "method": {"name": "r²SCAN on a slab", "program": "dft", "known_error": "In our r²SCAN tests, work functions were 0.2 eV too low on average and up to 0.7 (37 faces of 16 crystals), and five elements' mean surface energies within 21% of measurement; compounds' are untested."}, "notes": ["The surface stress is rough: in our test on one face of a metal, it went from 0.8 to 1.9 N/m with the mesh and the thickness.", "The cut breaks 21.1 Ru–Ru (2.87 Å), 21.1 Sc–Ru (2.87 Å) and 10.5 Ru–C (2.03 Å) bonds per nm², for the two new faces together.", "The slab's two sides differ, so its energy and stress are their means, and any pair of numbers is in the order of the terminations.", "The slab is bare and stoichiometric. A learned potential (PET-OMat) chose its cut and starting positions, from which r²SCAN relaxed it, with its middle held. A reconstruction may have been missed, and no other thickness was tried."], "values": {"mean_surface_energy_J_per_m2": 2.58, "work_function_eV": [5.16, 4.54], "mean_tensile_surface_stress_averaged_over_directions_N_per_m": 2.2, "outer_atoms_move_out_from_slab_middle_A": [{"C": -0.17}, {"Sc": -0.05, "Ru": -0.12}]}, "structure": {"cell": {"a": 4.056}, "sites": [["Sc", "1a", 0, 0, 0], ["Ru", "3c", 0, 0.5, 0.5], ["C", "1b", 0.5, 0.5, 0.5]], "relaxed_in": "r²SCAN", "starting_structure": "a calculated one from the Materials Project", "slab": {"atoms": 30, "thickness_A": 14.1, "surface_cell": {"a": 5.74, "b": 5.74, "gamma": 60.0}}}, "ground_state": {"method": "r²SCAN", "program": "dft", "energy_above_hull_meV_per_atom": 0, "magnetic_order": "none"}, "notes_on_the_results": {"notes": ["Another cut of this face gives 2.58 J/m²."]}, "run_times": {"this_property": ["The learned potential PET-OMat, first guess at the structure, which DFT may not use (5 atoms): 8 s on 4 vCPUs (Intel Xeon).", "The learned potential PET-OMat, screening and relaxations of candidate slabs, 3 runs (at most 112 atoms): from 34 s (1 face) to 97 s (7 faces) on 16 vCPUs (AMD EPYC), summing to 2.8 min.", "r²SCAN relaxation in a fixed cell, 5 runs (cell with vacuum): from 19 s (20 atoms, 81 k-points, 5 steps) to 94 s (60 atoms, 28 k-points, 7 steps) on 16 vCPUs (AMD EPYC), summing to 4.3 min.", "r²SCAN single point, 7 runs: from 30 s (20 atoms, 196 k-points, cell with vacuum) to 95 s (60 atoms, 60 k-points, cell with vacuum) on 16 vCPUs (AMD EPYC), summing to 5.4 min.", "r²SCAN single point, 3 runs (5 atoms): from 15 s (3,136 k-points) to 54 s (3,220 k-points) on 4 vCPUs (AMD EPYC), summing to 98 s.", "Together these used 3.4 vCPU-hours.", "These runs were for 5 cuts of its faces together."]}}